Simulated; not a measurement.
{"formula": "Tl3RuCl7", "space_group": "Cm", "property": "Mössbauer parameters", "of": {"nucleus": "99Ru"}, "method": {"name": "r²SCAN+rVV10", "program": "dft", "known_error": "In our tests its isomer shifts missed 11 measured ones by 0.06 mm/s on average, of a range of 1.9."}, "notes": ["The parameters are for atoms at rest. Velocities are for the γ ray of 89.4 keV. The coupling is eQVzz, for the excited level's tabulated quadrupole moment Q of +231 mb (Stone, IAEA, INDC(NDS)-0833, 2021).", "The hyperfine field rests on the calculated magnetic order, leaves out its orbital and dipolar parts, which can be as large, and isn't given as a value. In our tests on two oxides, with parallel spins, it was 0.9 and 2.9 times the measured one.", "The isomer shift is against Ru metal, from the density at the nucleus by a straight line that is fitted to the measured shifts of 11 sites. Four of those are complex ions, which we calculated in salts of our own choice. We haven't compared this nucleus's calculated couplings with measured ones.", "Spin–orbit coupling is left out, which can move the gradients at and beside Tl. In our tests it moved some heavy elements' by next to nothing, and Bi's in Bi₂Se₃ by over half.", "The gradients are those of the magnetic state, whose order, uneven filling of the orbitals or slight distortion can give a site a gradient or an asymmetry that the structure's symmetry forbids.", "The gradient at Ru depends on how its open d shell is filled, which spin–orbit coupling, left out here, can change. In our tests on four salts of Fe with nearly degenerate d orbitals, the splittings were mostly 1.6 to 3 times too large.", "The remaining notes are on the crystal's structure and ground state.", "Without a U, the gap in r²SCAN+rVV10 of a compound with moments on an open d shell can be several times too narrow.", "The magnetic orders were compared without spin–orbit coupling, which is strong on Ru, and can change which is lowest.", "r²SCAN+rVV10 can choose the wrong magnetic order, or give one to a crystal that really has none."], "caution": "The crystal's structure or ground state is in some doubt; see the notes after the results.", "values": {"sites": {"Ru": {"isomer_shift_mm_per_s": -0.44, "quadrupole_coupling_mm_per_s": 1.39, "Vzz_1e21_V_per_m2": 18.0, "asymmetry": 0.36, "Vzz_axis": "at 20° to its shortest bond (to Cl)", "contact_hyperfine_field_T": null}}}, "structure": {"cell": {"a": 9.368, "b": 9.817, "c": 7.185, "beta": 112.12}, "sites": [["Tl", "2a", 0, 0, 0], ["Tl", "4b", 0.0262, 0.2529, 0.4333], ["Ru", "2a", 0.5171, 0, 0.9225], ["Cl", "2a", 0.3754, 0, 0.1259], ["Cl", "2a", 0.6565, 0, 0.7148], ["Cl", "2a", 0.9762, 0, 0.6024], ["Cl", "4b", 0.1823, 0.3283, 0.1157], ["Cl", "4b", 0.3613, 0.1735, 0.7239]], "relaxed_in": "r²SCAN+rVV10", "starting_structure": "a calculated one from the Alexandria database"}, "ground_state": {"method": "r²SCAN+rVV10", "program": "dft", "energy_above_hull_meV_per_atom": 80, "magnetic_order": "antiferromagnetic"}, "notes_on_the_results": {"notes": ["At Ru the calculation gives a contact hyperfine field of size 29.1 T.", "By Löwdin's projections, Ru's d orbitals hold 6.61 electrons, and dxy + dx²−y² − (dxz + dyz)/2 − dz² is +0.53, with z along the axis of Vzz. These counts move charge from anions to cations, so they compare only between sites with like neighbours, and to about 0.03 electron. A positive imbalance makes Vzz more positive, but uneven p orbitals, which aren't counted, often outweigh it.", "The remaining notes are on the crystal's structure and ground state.", "The crystal's relaxation moved far from the starting structure."]}, "run_times": {"this_property": ["r²SCAN+rVV10 single point with electric field gradients (22 atoms, 72 k-points, spin-polarised): 6.9 min on 16 vCPUs (Intel Xeon).", "r²SCAN+rVV10 single point (22 atoms, 72 k-points, spin-polarised): 4.9 min on 16 vCPUs (Intel Xeon).", "Together these used 3.1 vCPU-hours."]}}